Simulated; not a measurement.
{"formula": "K2CeMnO4", "space_group": "P2/m", "property": "magnetocrystalline anisotropy and orbital moments", "method": {"name": "r²SCAN with spin–orbit coupling, in the projected form, by second variation", "program": "dft", "known_error": "On insulators with first-row d³ or high-spin d⁵ ions in our tests, it missed the measured anisotropy by up to 0.35 meV per magnetic atom. On eight of those in the DFT code, second variation missed by up to 0.13 meV, which was half of that crystal's measured value, and gave the wrong sign for one with a tiny anisotropy. r²SCAN has no unique form for spins that can tilt. On 60 random magnets with small cells, in the DFT code but with older PAW data and coarser k-meshes, the spin–orbit part in its multicollinear form, which we trust less, differed from the projected form's by a median of 21%, and had the other sign for 6. In the projected form, second variation came within 10% of self-consistent runs for 56 of the 58 of those that had both."}, "notes": ["These values belong to the calculated collinear order, which may well not be the real one, and another order would have others.", "The anisotropy is for 0 K, and includes the dipolar energy. We haven't tested the orbital moments against measurements.", "An element's sites are numbered as they come in the structure.", "The remaining notes are on the crystal's structure and ground state.", "In our tests on oxides of divalent Mn or Ni, the gap in r²SCAN with a U was mostly too narrow, by up to 1.8 eV.", "r²SCAN+U can choose the wrong magnetic order, or give one to a crystal that really has none."], "caution": "Some of these results are doubtful; see the notes after them.", "values": {"anisotropy_constant_MJ_per_m3": 0.038, "anisotropy_energy_meV_per_magnetic_atom": 0.029, "easy_axis": "[1 0 −0.22]", "hard_axis": "[0.58 0 1]", "direction_is_clear_of_the_known_error": false, "orbital_moments_μB": {"spins along [1 0 −0.22]": {"Mn": 0.001}, "spins along b": {"Mn": 0.003}}}, "structure": {"cell": {"a": 5.725, "b": 3.518, "c": 6.457, "beta": 107.45}, "sites": [["K", "1a", 0, 0, 0], ["K", "1e", 0.5, 0.5, 0], ["Ce", "1f", 0, 0.5, 0.5], ["Mn", "1g", 0.5, 0, 0.5], ["O", "2m", 0.2295, 0, 0.6899], ["O", "2n", 0.2634, 0.5, 0.3134]], "relaxed_in": "r²SCAN+U (U = 1 eV on Ce and 1.7 eV on Mn)", "starting_structure": "a calculated one from the Alexandria database"}, "ground_state": {"method": "r²SCAN+U", "program": "dft", "energy_above_hull_meV_per_atom": 50, "magnetic_order": "antiferromagnetic"}, "notes_on_the_results": {"notes": ["In the calculated order, spins are parallel out to 3.52 Å, and opposed in all of the Mn–Mn pairs at 5.72 Å and in all at 6.46 Å. The real crystal's pattern can be another.", "Spin–orbit coupling is added to the collinear state by second variation. In r²SCAN the spin moments within atomic spheres are Mn ±4.25, O1 ±0.03, O2 ±0.06 μB. This calculation leaves out the U, so its moments and gap differ from the ground state's. Without spin–orbit coupling, and on a rough k-mesh, the gap is about 1.1 eV.", "The easiest direction comes out as [1 0 −0.22]. Spins along b cost 0.0295 meV per magnetic atom more, and along [0.58 0 1], the hardest, 0.1910. The barrier between the first two is K = 0.0381 MJ/m³. K is less than semilocal functionals usually miss by in an insulator, so which direction is easier isn't settled.", "In meV per magnetic atom, the energy along b less that along [1 0 −0.22] is made of +0.147 from spin–orbit coupling in second variation and −0.118 from the dipolar fields between the atoms (without a sample's shape). Half the change in each element's spin–orbit energy is K +0.000, Ce +0.081, Mn +0.073, O −0.004. That splits what two elements cause together equally between them, and would add up to the first part if second order were exact.", "Orbital moments are means over a site's atoms, projected on orthogonalised (Löwdin) atomic orbitals, in second variation, and positive where parallel to the atom's spin.", "The dipolar part is summed over the spin density of the run without spin–orbit coupling. It leaves out each atom's field on itself, taking an atom to be all the points that lie nearest to it. With touching spheres as the atoms, it would be −0.119 meV per magnetic atom, in place of −0.118.", "In its projected form, r²SCAN sees the spin density only along the direction that is being tested, so a tilt of the spins away from that direction has no exchange field.", "The finest k-mesh has 384 points, with a smearing of 0.05 eV. The directions are compared by their free energies at that smearing. The PAW data and the cutoff, of 594 eV, are the defaults of the DFT code."]}, "run_times": {"this_property": ["r²SCAN single point (16 atoms, 48 k-points, spin-polarised): 19 s on 4 vCPUs (Intel Xeon).", "NumPy and SciPy, dipolar sum over the spin density: 12 s on 4 vCPUs (Intel Xeon).", "r²SCAN single point with force-theorem magnetic anisotropy, continued from the converged state, 2 runs (16 atoms, 48 k-points, spin-polarised): 64 s and 3.2 min (384-point k-mesh for the non-self-consistent bands) on 4 vCPUs (Intel Xeon).", "Together these used 19 vCPU-minutes."]}}